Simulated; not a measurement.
{"material": "amorphous SiO₂/largely crystalline HfO₂ with an oxide layer of 75% Ce and 25% Lu", "family": "dipole layers between amorphous silica and largely crystalline hafnia", "design": {"dopant": "Lu", "codopant": "Ce", "share": 75}, "added_cations_1e14_per_cm2": {"Ce": 5.44, "Lu": 1.81}, "method": "Learned potentials made this structure. NEP89 quenched the two films, and PET-MAD relaxed them, and then, with every mass set to 25 u, melted the middle of the stack at 5000 K, held it at 3200 K for 4.5 ps, cooled it to 1400 K in 9 ps and then to 100 K, and relaxed it. r²SCAN at 500 eV (PAW, Γ point, dipole correction) then relaxed it for up to 12 steps, towards 0.12 eV/Å. Atoms tagged 0 stayed where the potentials put them, and those tagged 2 moved as one body. The undoped stacks' and crystalline oxides' values were calculated beforehand in the DFT code, with the same PAW files. A threshold shift is the vacuum step of a blank, which is the same stack with a layer of HfO₂, less this stack's.", "check_against_measurements": "This method missed its check: for six elements, differences between mean shifts were 0.32 V off, where 0.25 was allowed and predicting no change gives 0.44. That supports a large change's direction, and not its size. The other quantities are unchecked. No measured shift was compared for Ce. No measured shift was compared for Lu.", "limits": "There is no silicon channel, gate metal or fixed charge, and the layer was put at the interface by hand. The potentials have no explicit long-range electrostatics. PET-MAD's energies favour large dipoles more than r²SCAN's do, so it probably exaggerates differences between layers. The slab's free faces can set its gap. The melt's height is fixed by an assumed volume for each oxide, which the added thickness mostly repeats.", "note": "This is one small glass. Its step scatters from glass to glass by 0.6 to 1.2 V, depending on the layer, so only the mean of many is a prediction. A state's shares are as the DFT code divides it among the atoms, and another division would give other shares.", "zero_of_the_shifts": "The blank only adds HfO₂ to HfO₂, which should shift nothing, yet its vacuum step lies 0.26 ± 0.05 V from that of the stack with no layer, for an unknown cause. So the zero of these shifts is unsure by about that much, and those from the blank were mostly more negative than the measured ones.", "threshold_shift_of_all_cells_V": {"mean": -0.427, "standard_error": 0.062, "cells": 127, "mean_from_the_stack_with_no_layer": -0.159}, "r2SCAN": {"vacuum_step_hafnia_less_silica_eV": -1.257, "slab_gap_eV": 1.634, "highest_filled_state_shares": {"O": 0.95, "Si": 0.0, "Hf": 0.04, "Lu": 0.0, "Ce": 0.0}, "lowest_empty_state_shares": {"O": 0.04, "Si": 0.0, "Hf": 0.0, "Lu": 0.0, "Ce": 0.96}, "threshold_shift_V": 0.241, "largest_force_left_eV_per_angstrom": 0.105, "dopants": {"Ce": {"effective_coordination_number": 4.55, "oxygen_bond_angstrom": 2.187, "share_of_its_oxygens_on_Si": 0.39, "share_of_its_oxygens_on_Hf": 0.52}, "Lu": {"effective_coordination_number": 5.69, "oxygen_bond_angstrom": 2.223, "share_of_its_oxygens_on_Si": 0.25, "share_of_its_oxygens_on_Hf": 0.75}}, "Si_O_Si_bridges": 39, "oxygens_on_one_Si": 18, "O_O_bonds": 0}, "structure_from_the_learned_potentials": {"cell_angstrom": [10.5, 10.5, 29.0], "elements": "O Si O O O Si Si Si Si O O Si O O O O Si O O O O O O Si O Si O O O O O Si O O O O Si O O Si O O Si O Si Si O O O Si Si Si Si O Si Si O Si O O O Si Si O O O O O O O O O O Hf O O O Hf Hf Hf O O O Hf O O O O Hf Hf Hf Hf O Hf Hf O O O O O Hf Hf O O O Hf Hf Hf O O O O O O O Hf O O O O O O O Hf O O Hf Hf Hf O O Hf O O O O Hf O O O O O O Hf Lu O O Ce O O O Ce O O Ce Ce O Ce O O O O Ce Lu O O O", "tags": "10011101111111000001100011010111011110101011100001010001110100000111000122221112212121111111212211222121222122221112111221121212211122112211221211111111111111111111111", "positions_angstrom": [[2.271, 1.578, 12.236], [4.524, 10.298, 5.706], [1.972, 4.996, 6.252], [3.066, 0.064, 9.485], [4.661, 5.93, 12.86], [3.414, 2.356, 13.051], [3.104, 3.962, 6.823], [2.732, 7.784, 15.773], [5.073, 8.815, 11.165], [1.15, 8.319, 10.147], [9.499, 4.226, 11.126], [2.048, 7.995, 11.486], [10.254, 4.955, 14.316], [7.532, 2.91, 10.056], [4.598, 0.019, 7.344], [3.506, 0.895, 5.043], [0.924, 6.164, 6.718], [7.426, 4.479, 6.1], [9.435, 8.549, 8.416], [0.802, 0.376, 14.891], [4.969, 2.135, 12.618], [1.912, 10.171, 6.648], [0.801, 6.593, 8.287], [9.848, 1.529, 6.051], [1.559, 9.081, 12.541], [9.056, 3.466, 9.74], [3.828, 8.836, 5.482], [8.688, 9.215, 12.082], [4.62, 3.964, 6.156], [5.871, 2.697, 16.169], [6.129, 7.682, 11.585], [10.451, 7.56, 9.294], [3.237, 8.404, 8.001], [4.804, 3.088, 10.081], [7.382, 6.159, 13.141], [1.918, 6.462, 12.178], [6.267, 1.177, 15.894], [7.57, 10.186, 7.3], [6.849, 4.019, 18.308], [2.565, 8.672, 6.526], [7.317, 0.992, 11.868], [9.697, 3.078, 6.457], [8.594, 0.146, 11.324], [5.212, 10.022, 12.233], [6.116, 6.142, 12.112], [2.15, 1.126, 5.926], [9.974, 0.565, 7.364], [9.91, 5.659, 6.334], [6.497, 2.114, 6.687], [3.445, 3.924, 9.75], [7.138, 0.727, 6.116], [5.978, 0.863, 12.756], [8.919, 4.444, 6.805], [8.658, 4.427, 8.424], [4.135, 9.626, 8.629], [6.233, 3.834, 9.857], [5.356, 9.227, 9.614], [3.221, 5.406, 12.299], [6.092, 4.233, 8.302], [8.848, 8.148, 16.408], [2.488, 2.455, 6.822], [8.942, 10.105, 8.182], [6.124, 3.7, 6.758], [1.508, 7.546, 6.044], [8.492, 1.073, 5.271], [6.348, 5.104, 10.884], [8.636, 0.089, 9.706], [9.621, 6.821, 10.452], [3.309, 4.565, 8.288], [6.03, 0.002, 5.17], [0.724, 1.404, 5.194], [2.175, 3.002, 9.968], [3.395, 2.747, 22.139], [5.145, 3.864, 22.42], [10.398, 5.274, 21.938], [5.138, 5.235, 23.889], [3.4, 9.228, 18.357], [6.817, 0.046, 19.86], [6.889, 5.416, 19.76], [6.898, 1.281, 23.53], [6.896, 0.024, 21.948], [8.643, 9.339, 20.302], [1.644, 10.484, 23.902], [3.139, 0.425, 15.974], [6.892, 7.998, 22.131], [5.109, 9.428, 20.374], [1.585, 9.373, 20.266], [10.15, 2.324, 9.481], [1.576, 8.199, 18.579], [3.463, 0.187, 19.744], [10.388, 5.441, 19.772], [10.357, 9.7, 13.296], [3.383, 5.275, 21.938], [1.623, 2.828, 18.493], [8.648, 3.862, 22.423], [8.642, 5.237, 23.89], [10.312, 9.403, 18.404], [5.152, 4.162, 20.306], [8.65, 10.485, 23.9], [5.145, 10.485, 23.903], [5.142, 9.115, 22.43], [3.442, 5.337, 19.86], [3.392, 0.023, 21.946], [3.281, 1.808, 14.58], [10.397, 2.748, 22.141], [3.388, 6.526, 23.524], [1.646, 3.865, 22.427], [10.351, 0.315, 19.868], [10.397, 0.025, 21.942], [10.391, 7.999, 22.134], [5.149, 2.428, 23.949], [1.638, 7.678, 23.953], [8.676, 4.136, 20.213], [5.246, 1.304, 19.466], [8.775, 10.081, 14.583], [3.396, 1.278, 23.53], [3.27, 4.107, 18.297], [7.026, 6.716, 18.13], [4.938, 6.607, 19.426], [1.648, 2.427, 23.957], [5.143, 7.675, 23.952], [8.462, 1.324, 19.663], [10.495, 1.474, 18.126], [6.89, 6.528, 23.519], [9.521, 2.382, 15.822], [6.888, 5.274, 21.934], [5.32, 7.918, 17.858], [8.643, 9.116, 22.426], [10.397, 1.276, 23.53], [3.062, 1.36, 17.872], [10.457, 4.129, 18.217], [8.605, 7.981, 18.553], [6.899, 2.749, 22.136], [8.638, 7.678, 23.95], [6.882, 9.238, 18.358], [1.578, 4.089, 20.277], [1.641, 9.116, 22.427], [3.391, 7.998, 22.14], [1.355, 8.438, 16.527], [1.685, 1.38, 20.007], [1.642, 5.236, 23.9], [8.646, 2.428, 23.956], [1.824, 6.597, 19.751], [10.391, 6.53, 23.523], [4.993, 2.909, 18.083], [5.038, 0.271, 16.465], [3.46, 5.192, 10.724], [8.635, 2.881, 18.027], [9.848, 7.702, 13.906], [8.665, 6.608, 20.043], [6.387, 0.684, 14.319], [7.503, 8.231, 14.578], [3.619, 7.143, 16.985], [10.036, 0.753, 11.901], [9.691, 0.058, 16.388], [1.37, 1.158, 10.282], [3.348, 9.136, 15.135], [9.62, 5.889, 12.387], [2.046, 6.625, 14.925], [2.911, 3.966, 13.049], [1.629, 2.994, 16.375], [10.39, 6.808, 18.13], [0.665, 2.901, 14.695], [0.072, 6.694, 15.716], [6.052, 7.971, 15.885], [7.606, 0.879, 16.808], [3.608, 8.156, 11.184]]}, "structure_after_r2SCAN": {"cell_angstrom": [10.5, 10.5, 29.0], "elements": "O Si O O O Si Si Si Si O O Si O O O O Si O O O O O O Si O Si O O O O O Si O O O O Si O O Si O O Si O Si Si O O O Si Si Si Si O Si Si O Si O O O Si Si O O O O O O O O O O Hf O O O Hf Hf Hf O O O Hf O O O O Hf Hf Hf Hf O Hf Hf O O O O O Hf Hf O O O Hf Hf Hf O O O O O O O Hf O O O O O O O Hf O O Hf Hf Hf O O Hf O O O O Hf O O O O O O Hf Lu O O Ce O O O Ce O O Ce Ce O Ce O O O O Ce Lu O O O", "tags": "10011101111111000001100011010111011110101011100001010001110100000111000122221112212121111111212211222121222122221112111221121212211122112211221211111111111111111111111", "positions_angstrom": [[1.986, 1.585, 12.272], [4.524, 10.298, 5.706], [1.972, 4.996, 6.252], [3.067, 0.019, 9.515], [4.487, 5.817, 12.862], [3.172, 2.286, 13.109], [3.104, 3.962, 6.823], [2.173, 7.727, 15.761], [4.933, 8.699, 11.115], [0.99, 8.251, 10.204], [9.466, 4.133, 11.138], [1.933, 7.923, 11.501], [9.852, 4.864, 14.117], [7.506, 2.863, 10.033], [4.598, 0.019, 7.344], [3.506, 0.895, 5.043], [0.924, 6.164, 6.718], [7.426, 4.479, 6.1], [9.435, 8.549, 8.416], [0.548, 0.315, 14.778], [4.704, 2.005, 12.596], [1.912, 10.171, 6.648], [0.801, 6.593, 8.287], [9.848, 1.529, 6.051], [1.457, 9.039, 12.533], [9.025, 3.437, 9.722], [3.828, 8.836, 5.482], [8.591, 9.09, 11.88], [4.62, 3.964, 6.156], [5.655, 2.508, 16.175], [5.971, 7.572, 11.597], [10.372, 7.5, 9.263], [3.237, 8.404, 8.001], [4.778, 3.026, 10.039], [7.143, 6.093, 13.211], [1.799, 6.41, 12.196], [5.873, 0.959, 15.854], [7.57, 10.186, 7.3], [6.333, 4.11, 18.02], [2.565, 8.672, 6.526], [7.095, 0.849, 11.847], [9.697, 3.078, 6.457], [8.437, 0.092, 11.288], [4.988, 9.885, 12.206], [5.931, 6.035, 12.132], [2.15, 1.126, 5.926], [9.974, 0.565, 7.364], [9.91, 5.659, 6.334], [6.497, 2.114, 6.687], [3.401, 3.835, 9.716], [7.138, 0.727, 6.116], [5.725, 0.742, 12.706], [8.919, 4.444, 6.805], [8.658, 4.427, 8.424], [4.135, 9.626, 8.629], [6.198, 3.778, 9.838], [5.331, 9.146, 9.607], [3.044, 5.305, 12.3], [6.092, 4.233, 8.302], [8.288, 8.001, 16.182], [2.488, 2.455, 6.822], [8.942, 10.105, 8.182], [6.124, 3.7, 6.758], [1.508, 7.546, 6.044], [8.492, 1.073, 5.271], [6.284, 5.016, 10.922], [8.595, 0.128, 9.678], [9.455, 6.678, 10.274], [3.309, 4.565, 8.288], [6.03, 0.002, 5.17], [0.724, 1.404, 5.194], [2.179, 2.844, 9.867], [2.778, 2.804, 21.839], [4.528, 3.921, 22.12], [9.782, 5.331, 21.639], [4.522, 5.292, 23.589], [2.321, 9.777, 17.84], [6.222, 0.115, 19.583], [6.337, 5.442, 19.512], [6.281, 1.338, 23.23], [6.279, 0.081, 21.648], [8.05, 9.413, 20.034], [1.027, 10.541, 23.602], [2.699, 0.29, 15.956], [6.276, 8.055, 21.831], [4.418, 9.483, 19.957], [1.0, 9.456, 20.01], [10.117, 2.301, 9.448], [0.987, 8.245, 18.355], [2.835, 0.376, 19.447], [9.786, 5.446, 19.514], [10.168, 9.54, 13.216], [2.767, 5.332, 21.639], [1.054, 2.983, 18.14], [8.032, 3.919, 22.123], [8.025, 5.294, 23.59], [9.715, 9.447, 18.168], [4.534, 4.2, 19.982], [8.034, 10.542, 23.6], [4.529, 10.542, 23.603], [4.526, 9.172, 22.13], [2.864, 5.511, 19.561], [2.775, 0.08, 21.646], [3.032, 1.757, 14.622], [9.781, 2.804, 21.841], [2.772, 6.583, 23.224], [1.029, 3.922, 22.127], [9.77, 0.406, 19.592], [9.78, 0.082, 21.642], [9.775, 8.056, 21.834], [4.532, 2.484, 23.65], [1.021, 7.735, 23.654], [8.094, 4.173, 19.95], [4.698, 1.413, 19.238], [8.485, 9.932, 14.366], [2.78, 1.335, 23.23], [2.673, 4.327, 17.982], [6.525, 6.712, 17.863], [4.488, 6.666, 19.257], [1.031, 2.484, 23.657], [4.526, 7.732, 23.652], [7.866, 1.377, 19.324], [9.949, 1.546, 17.833], [6.274, 6.585, 23.219], [9.002, 2.237, 15.452], [6.271, 5.33, 21.635], [4.919, 7.903, 17.64], [8.027, 9.172, 22.126], [9.781, 1.333, 23.23], [2.643, 1.696, 17.613], [9.799, 4.213, 17.862], [8.074, 8.013, 18.362], [6.283, 2.805, 21.836], [8.022, 7.734, 23.651], [6.343, 9.215, 18.151], [0.969, 4.161, 19.95], [1.024, 9.172, 22.127], [2.774, 8.055, 21.84], [0.688, 8.361, 16.247], [1.092, 1.499, 19.693], [1.025, 5.292, 23.601], [8.03, 2.485, 23.657], [1.221, 6.7, 19.608], [9.774, 6.586, 23.224], [4.422, 3.057, 17.898], [4.63, 0.084, 16.427], [3.309, 5.058, 10.742], [8.007, 2.863, 17.608], [9.653, 7.588, 13.778], [8.08, 6.668, 19.837], [6.046, 0.491, 14.282], [7.069, 8.197, 14.466], [2.857, 7.369, 17.243], [9.825, 0.719, 11.954], [9.352, 0.042, 16.17], [1.269, 1.071, 10.262], [2.909, 8.982, 15.096], [9.314, 5.915, 12.26], [1.682, 6.394, 15.055], [2.717, 3.901, 13.074], [0.997, 3.133, 16.043], [9.84, 6.856, 17.952], [0.173, 2.798, 14.307], [-0.385, 6.486, 15.624], [5.489, 7.83, 15.672], [7.252, 0.612, 16.666], [3.474, 8.038, 11.092]]}, "run_times": ["melt and quench of 2 cells with the learned potential PET-MAD, 64 runs (167 atoms): 2,022 to 11,481 s each on 4 vCPUs (AMD EPYC, Intel Xeon).", "r²SCAN relaxation, 128 runs (167 atoms): 419 to 11,751 s each on 16 vCPUs (AMD EPYC, Intel Xeon).", "HSE06 single point, 4 runs (167 atoms): 603 to 1,278 s each on 16 vCPUs (AMD EPYC, Intel Xeon)."]}